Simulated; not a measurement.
{"formula": "GaAlAs2", "space_group": "R3m", "property": "surface energy and band edges", "of": {"face": "(0 1 -1 8)", "terminations": ["GaAlAs2, with GaAlAs2 at 2.01 Å beneath it as cut", "GaAlAs2, with GaAlAs2 at 2.01 Å beneath it as cut"]}, "method": {"name": "r²SCAN on a slab, with HSE06 for the band edges that are marked so", "program": "dft", "known_error": "In our tests on ten faces, ionisation energies were on average 0.4 eV off in HSE06 and 0.8 in r²SCAN, and up to 1.1 and 1.7 too low (MgO), and seven faces' affinities 0.3 and 0.4 eV off on average, and up to 0.9 and 1.2; the surface energy is untested."}, "notes": ["The cut breaks 4.4 Al–As (2.45 to 2.46 Å) and 4.4 Ga–As (2.46 Å) bonds per nm², for the two new faces together.", "The slab's two sides end in the same planes, but their atoms may lie differently, so its energy and stress are their means, and any pair of numbers has one for each.", "The slab is bare and stoichiometric. A learned potential (PET-OMat) chose its cut and starting positions, from which r²SCAN relaxed it, with its middle held. A reconstruction may have been missed.", "The remaining notes are on the crystal's structure and ground state.", "The gap in r²SCAN is typically 20 to 30% too narrow, by our tests."], "values": {"mean_surface_energy_J_per_m2": 0.79, "ionisation_energy_eV": [5.32, 5.38], "electron_affinity_eV": [3.98, 4.04], "ionisation_energy_hse06_eV": [5.5, 5.56], "electron_affinity_hse06_eV": [3.78, 3.84], "mean_tensile_surface_stress_averaged_over_directions_N_per_m": 0.6, "outer_atoms_move_out_from_slab_middle_A": [{"As": 0.21, "Al": -0.47, "Ga": -0.45}, {"As": 0.22, "Al": -0.44, "Ga": -0.48}]}, "structure": {"cell": {"a": 4.012, "c": 19.652}, "sites": [["Ga", "3a", 0, 0, 0], ["Al", "3a", 0, 0, 0.4995], ["As", "3a", 0, 0, 0.125], ["As", "3a", 0, 0, 0.6247]], "relaxed_in": "r²SCAN", "starting_structure": "a calculated one from the Materials Project", "slab": {"atoms": 40, "thickness_A": 20.1, "surface_cell": {"a": 4.01, "b": 11.35, "gamma": 90.0}}}, "ground_state": {"method": "r²SCAN", "program": "dft", "energy_above_hull_meV_per_atom": 3, "magnetic_order": "none"}, "run_times": {"this_property": ["The learned potential PET-OMat, first guess at the structure, which DFT may not use (4 atoms): 10 s on 4 vCPUs (AMD EPYC).", "The learned potential PET-OMat, screening and relaxations of candidate slabs, 5 runs (at most 128 atoms): from 26 s (1 face) to 2.5 min (12 faces) on 16 vCPUs (AMD EPYC), summing to 5.5 min.", "r²SCAN relaxation in a fixed cell, 4 runs (cell with vacuum): from 25 s (28 atoms, 8 k-points, 4 steps) to 37 s (40 atoms, 9 k-points, 5 steps) on 16 vCPUs (AMD EPYC), summing to 1.9 min.", "r²SCAN single point, 15 runs: from 7 s (4 atoms, 108 k-points) to 1.7 min (4 atoms, 2,450 k-points) on 4 vCPUs (AMD EPYC), summing to 6.7 min.", "r²SCAN single point, 12 runs: from 22 s (40 atoms, 9 k-points, cell with vacuum) to 2.7 min (56 atoms, 56 k-points, cell with vacuum) on 16 vCPUs (AMD EPYC), summing to 10 min.", "r²SCAN single point with band energies, 2 runs (40 atoms, cell with vacuum): 40 s (9 k-points, bands at 20 k-points) and 71 s (10 k-points, bands at 21 k-points) on 16 vCPUs (AMD EPYC).", "r²SCAN single point with band energies, 2 runs (4 atoms, bands at 1 k-point): 4 s (108 k-points) and 5 s (196 k-points) on 4 vCPUs (AMD EPYC).", "HSE06 single point with band energies (4 atoms, 196 k-points, bands at 1 k-point): 49 s on 16 vCPUs (Intel Xeon).", "HSE06 single point, 2 runs (28 atoms, cell with vacuum): 4.0 min (4 k-points) and 6.0 min (6 k-points) on 16 vCPUs (AMD EPYC).", "Together these used 8.5 vCPU-hours.", "These runs were for 7 cuts of its faces together."]}}